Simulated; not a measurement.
{"formula": "YFe2Si2", "space_group": "I4/mmm", "property": "surface energy and work function", "of": {"face": "(1 0 1)", "termination": "half a plane of Y, with Fe at 0.91 Å beneath it as cut"}, "method": {"name": "r²SCAN on a slab", "program": "dft", "known_error": "In our r²SCAN tests on four faces of Fe and Ni, work functions were 0.25 to 1.0 eV too low, and Fe's mean surface energy matched measurement; other magnets' are untested."}, "notes": ["The slab was started in the crystal's magnetic order, and no other was tried at the face.", "The surface stress is rough: in our test on one face of a metal, it went from 0.8 to 1.9 N/m with the mesh and the thickness.", "The moments are sizes, for each element's outermost atoms, however deep those lie. Each is within a sphere whose radius is about 0.4 of its atom's shortest bond, so a change in that bond at the face changes the value by that alone.", "The cut leaves half of one plane on each side, and a face that ends in a whole plane can have very different values.", "The cut breaks 18.6 Y–Fe (3.25 Å), 18.6 Y–Si (2.98 Å), 9.3 Fe–Fe (2.73 Å) and 9.3 Fe–Si (2.40 Å) bonds per nm², for the two new faces together.", "The slab is bare and stoichiometric. A learned potential (PET-OMat) chose its cut and starting positions, from which r²SCAN relaxed it. A reconstruction may have been missed, and no other thickness was tried.", "The remaining notes are on the crystal's structure and ground state.", "r²SCAN can give a metal moments that are too large, or that the real one lacks, and can choose the wrong order."], "caution": "The crystal's structure or ground state is in some doubt; see the notes after the results.", "values": {"surface_energy_J_per_m2": 1.99, "work_function_eV": 3.24, "tensile_surface_stress_averaged_over_directions_N_per_m": -0.1, "outer_atoms_move_out_from_slab_middle_A": {"Y": -0.26}, "moment_within_spheres_of_topmost_atoms_μB": {"Fe": 2.5}, "their_moment_within_spheres_in_the_crystal_μB": {"Fe": 2.6}}, "structure": {"cell": {"a": 3.863, "c": 10.454}, "sites": [["Y", "2a", 0, 0, 0], ["Fe", "4d", 0, 0.5, 0.25], ["Si", "4e", 0, 0, 0.3857]], "relaxed_in": "r²SCAN", "starting_structure": "a calculated one from the Materials Project", "slab": {"atoms": 30, "thickness_A": 10.9, "surface_cell": {"a": 3.86, "b": 11.15, "gamma": 90.0}}}, "ground_state": {"method": "r²SCAN", "program": "dft", "energy_above_hull_meV_per_atom": 0, "magnetic_order": "ferromagnetic"}, "notes_on_the_results": {"notes": ["Another cut of this face gives 1.97 J/m², as the mean of its two sides.", "The remaining notes are on the crystal's structure and ground state.", "Learned potentials relaxed some other structures of this formula and put them higher, and DFT didn't calculate them, so one may still be lower."]}, "run_times": {"this_property": ["The learned potential PET-OMat, first guess at the structure, which DFT may not use (5 atoms): 10 s on 4 vCPUs (AMD EPYC).", "The learned potential PET-OMat, screening and relaxations of candidate slabs, 3 runs (at most 96 atoms): from 31 s (1 face) to 1.9 min (12 faces) on 16 vCPUs, summing to 3.1 min.", "r²SCAN relaxation in a fixed cell, 5 runs (spin-polarised, cell with vacuum): from 29 s (15 atoms, 100 k-points, 5 steps) to 2.3 min (30 atoms, 40 k-points, 6 steps) on 16 vCPUs (AMD EPYC), summing to 6.6 min.", "r²SCAN single point, 8 runs (spin-polarised): from 30 s (15 atoms, 196 k-points, cell with vacuum) to 1.7 min (25 atoms, 98 k-points, cell with vacuum) on 16 vCPUs (AMD EPYC), summing to 7.8 min.", "r²SCAN single point, 2 runs (5 atoms, 2,548 k-points, spin-polarised): 70 s to 2.1 min each on 4 vCPUs (AMD EPYC).", "Together these used 4.9 vCPU-hours.", "These runs were for 5 cuts of its faces together."]}}